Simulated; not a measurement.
{"formula": "Li2TlInF6", "space_group": "R-3", "property": "effective masses", "method": {"name": "r²SCAN without spin–orbit coupling or phonons, as the bare bands' conductivity masses, averaged over each edge's carriers at 300 K", "program": "The DFT code and BoltzTraP2 26.3.1", "known_error": "We have no test on bands as narrow as its holes', whose masses depend strongly on the functional, and whose real carriers often hop as small polarons, while in our tests the electrons' masses of 12 semiconductors were 8% off HSE06's."}, "notes": ["A carrier's mass is the harmonic mean over directions.", "The distance to the next band is the least at one k-point, among the states within 0.1 eV of the edge.", "Spin–orbit coupling on its heavy atoms can change the masses markedly.", "Coordinates of k are in the reciprocal axes of the conventional cell.", "The remaining notes are on the crystal's structure and ground state.", "Without spin–orbit coupling, the gap in r²SCAN of a halide of Tl or Pb is typically about 10% too narrow.", "With spin–orbit coupling a gap in r²SCAN is usually too narrow, so it needn't be nearer the real one than the gap without."], "caution": "The crystal's structure or ground state is in some doubt; see the notes after the results.", "values": {"electron_mass_mₑ": 0.88, "electron_masses_by_direction_mₑ": {"in the ab plane": 0.85, "along c": 0.94}, "electron_density_of_states_mass_mₑ": 0.86, "effective_density_of_conduction_states_at_300_K_per_cm3": 2e+19, "conduction_bottom_at": "zone-boundary point k = (0, 0, 1.5)", "distance_to_the_next_conduction_band_eV": 2.43, "hole_mass_mₑ": 4.7, "hole_masses_by_direction_mₑ": {"in the ab plane": 4.0, "along c": 7.0}, "hole_density_of_states_mass_mₑ": 14, "effective_density_of_valence_states_at_300_K_per_cm3": 1.3e+21, "valence_top_at": "zone-boundary point k = (0, 0.5, 1)", "distance_to_the_next_valence_band_eV": 1.48}, "structure": {"cell": {"a": 5.757, "c": 15.638}, "sites": [["Li", "6c", 0, 0, 0.2689], ["Tl", "3a", 0, 0, 0], ["In", "3b", 0, 0, 0.5], ["F", "18f", 0.0112, 0.4256, 0.0874]], "relaxed_in": "r²SCAN", "starting_structure": "a calculated one from the Alexandria database"}, "ground_state": {"method": "r²SCAN", "program": "dft", "energy_above_hull_meV_per_atom": 60, "magnetic_order": "none"}, "notes_on_the_results": {"notes": ["The remaining notes are on the crystal's structure and ground state.", "Started from a learned potential's guess instead, DFT relaxes the crystal into another form, with space group R-3 and 15.75 Å³ per atom, which is 19 meV per atom lower, and which the energy above the hull doesn't count."]}, "run_times": {"this_property": ["r²SCAN single point with band energies (10 atoms, 4×4×4 k-mesh, bands at 60 k-points): 11 s on 4 vCPUs (Intel Xeon).", "r²SCAN single point with band energies, 4 runs (10 atoms, 4×4×4 k-mesh): from 6 s (bands at 239 k-points) to 10 s (bands at 320 k-points) on 16 vCPUs (Intel Xeon), summing to 32 s.", "BoltzTraP2, band interpolation and Boltzmann transport (10 atoms, 2 bands, 554 irreducible k-points): 5 s on 4 vCPUs (AMD EPYC).", "Together these used 9.6 vCPU-minutes."]}}